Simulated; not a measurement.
{"material": "Hg₀.₁₂₅Zn₀.₆₈₇₅Cd₀.₁₈₇₅S₀.₃₁₂₅Se₀.₆₈₇₅/Ge on Ge(110)", "family": "junctions between semiconductors of different families", "design": {"substrate": "Ge", "face": "110", "first": "Hg0.125Zn0.6875Cd0.1875S0.3125Se0.6875", "second": "Ge"}, "junction": "Hg₀.₁₂₅Zn₀.₆₈₇₅Cd₀.₁₈₇₅S₀.₃₁₂₅Se₀.₆₈₇₅/Ge on Ge(110)", "substrate": "Ge", "face": "110", "method": "VASP. Each layer is strained to the substrate's lattice and relaxed in r²SCAN+rVV10. Its band edges are HSE06's, plus the shift that spin–orbit coupling gives the valence edge in r²SCAN. A superlattice of the two, relaxed in r²SCAN, lines them up. An alloy's conduction edge is the centre of its lowest unfolded valley. Its valence edge comes from the centre of its cell's three top levels, split again by the standard three-band formula, with its parents' calculated splitting under this strain and the cell's own strength of spin–orbit coupling.", "check_against_measurements": {"summary": "Against 14 measured junctions between families, the barrier for holes missed by 0.38 eV on average and by up to 0.75. Ten have germanium or its tin alloy as one side, six of them from one laboratory, and all ten steps came out too large in size. Only two join a III–V to a II–VI, and both came out about 0.2 eV too small. The other two, with silicon and copper chloride, came out 0.6 eV too small, and silicon-rich layers were left out of these rules after that was seen. Ten were measured on (001), where the offset depends on the interface's make-up, and all were calculated on (110). Barriers for electrons missed by 0.34 on average, their changes were no better than predicting none, and the gaps weren't scored.", "properties": {"barrier for holes": {"bar": "missed, with values 0.38 eV off on average against a bar of 0.34, though its error in a change is 0.17 where predicting no change has 0.49", "least_change_taken_as_resolved": "0.65 eV"}}, "failed": {"barrier for electrons": "an error in a change of 0.34 eV, against a bar of 0.17 and 0.33 for predicting no change"}}, "limits": "The atoms are at rest and the interfaces abrupt. Each layer is taken as coherent and uniform, whether or not it could be grown so. This method's gaps are mostly too small, by up to about 0.3 eV in cubic III–V compounds, 0.5 in cubic II–VI ones and 0.9 in ZnO, so it can close a narrow gap that is really open. Real interfaces between families mix and dope each other, which is left out. Against the centre of the top levels in cells of 256 atoms, in r²SCAN without spin–orbit coupling, an alloy's valence edge was mostly within 0.04 eV, but up to 0.12 too low in alloys of very unlike anions, whose highest, partly localised level lay up to 0.18 above it. The small cell also mixes the valleys, so the conduction edge can lie 0.3 eV above the cell's lowest level, and is then uncertain by about 0.1.", "definition": "A barrier is the step in energy that a carrier meets in passing from the first layer into the second, as the mean of the superlattice's two interfaces. For electrons it is the second layer's conduction edge less the first's, and for holes the first layer's valence edge less the second's.", "barriers_eV": {"HSE06": {"electrons": 0.359, "holes": -1.451}, "HSE06 with spin–orbit coupling": {"electrons": 0.359, "holes": -1.465}}, "alignment_as_calculated": "of type II, with electrons in the first layer and holes in the second, whose edges lie 0.36 eV apart (within the method's error of touching), though its smaller barrier is near enough to zero for the method's error to change the type", "first_layer": {"material": "Hg0.125Zn0.6875Cd0.1875S0.3125Se0.6875", "cell": "one special quasirandom structure of 32 atoms", "unstrained_a_by_Vegards_law_A": 5.715, "mean_strain_in_plane_percent": -1.14, "strain_along_growth_axis_percent": 0.95, "mean_tensile_stress_in_plane_GPa": -1.1, "mean_bond_lengths_A": {"Cd–S": 2.534, "Cd–Se": 2.607, "Hg–S": 2.551, "Hg–Se": 2.624, "Zn–S": 2.347, "Zn–Se": 2.443}, "band_gap_eV": {"HSE06": 1.905, "HSE06 with spin–orbit coupling": 1.823}, "HSE06_valleys_above_conduction_edge_eV": {"Γ": [0.0], "L": [1.57, 1.55, 1.4, 1.36], "X": [1.92, 1.92, 1.73], "Δ": [2.03, 2.03, 1.84]}, "splitting_of_top_two_valence_bands_from_its_parents_under_this_strain_eV": 0.065, "small_cells_own_highest_level_above_the_valence_edge_eV": 0.035, "structure_before_relaxing": {"cell_A": [[7.99, 0.0, 0.0], [0.0, 11.3, 0.0], [0.0, 0.0, 8.138]], "symbols": ["Zn", "Se", "Zn", "Se", "Cd", "S", "Zn", "Se", "Zn", "S", "Zn", "S", "Cd", "Se", "Zn", "S", "Zn", "Se", "Cd", "Se", "Zn", "Se", "Zn", "Se", "Zn", "Se", "Hg", "Se", "Hg", "Se", "Zn", "S"], "positions_A": [[0.0, 0.0, 1.017], [0.0, 1.412, 3.052], [1.998, 2.825, 3.052], [1.998, 4.238, 1.017], [0.0, 0.0, 5.086], [0.0, 1.412, 7.121], [1.998, 2.825, 7.121], [1.998, 4.238, 5.086], [0.0, 5.65, 1.017], [0.0, 7.062, 3.052], [1.998, 8.475, 3.052], [1.998, 9.888, 1.017], [0.0, 5.65, 5.086], [0.0, 7.062, 7.121], [1.998, 8.475, 7.121], [1.998, 9.888, 5.086], [3.995, 0.0, 1.017], [3.995, 1.412, 3.052], [5.993, 2.825, 3.052], [5.993, 4.238, 1.017], [3.995, 0.0, 5.086], [3.995, 1.412, 7.121], [5.993, 2.825, 7.121], [5.993, 4.238, 5.086], [3.995, 5.65, 1.017], [3.995, 7.062, 3.052], [5.993, 8.475, 3.052], [5.993, 9.888, 1.017], [3.995, 5.65, 5.086], [3.995, 7.062, 7.121], [5.993, 8.475, 7.121], [5.993, 9.888, 5.086]]}, "structure_after_relaxing": {"cell_A": [[7.99, 0.0, 0.0], [0.0, 11.3, 0.0], [0.0, 0.0, 8.159]], "symbols": ["Zn", "Se", "Zn", "Se", "Cd", "S", "Zn", "Se", "Zn", "S", "Zn", "S", "Cd", "Se", "Zn", "S", "Zn", "Se", "Cd", "Se", "Zn", "Se", "Zn", "Se", "Zn", "Se", "Hg", "Se", "Hg", "Se", "Zn", "S"], "positions_A": [[0.102, -0.002, 0.929], [0.099, 1.303, 2.957], [2.022, 2.763, 2.986], [1.994, 4.22, 1.002], [0.038, -0.025, 5.209], [0.015, 1.444, 7.274], [1.947, 2.745, 7.193], [1.945, 3.967, 5.093], [0.056, 5.754, 1.035], [0.154, 7.117, 2.933], [1.964, 8.594, 2.992], [1.976, 9.901, 0.993], [0.058, 5.767, 5.059], [0.021, 7.226, 7.227], [2.009, 8.633, 7.165], [2.077, 9.756, 5.09], [3.886, -0.056, 0.99], [3.888, 1.206, 3.071], [5.954, 2.788, 2.993], [6.02, 4.356, 0.909], [3.942, -0.125, 5.148], [3.966, 1.351, 7.147], [6.033, 2.72, 7.224], [6.041, 4.105, 5.23], [3.967, 5.657, 0.987], [3.874, 7.081, 2.952], [6.046, 8.557, 3.062], [6.006, 10.041, 0.894], [3.936, 5.671, 5.171], [3.973, 7.213, 7.281], [5.979, 8.571, 7.127], [5.896, 9.9, 5.228]]}}, "second_layer": {"material": "Ge", "cell": "four atoms", "unstrained_a_by_Vegards_law_A": 5.65, "mean_strain_in_plane_percent": 0.0, "strain_along_growth_axis_percent": -0.0, "mean_tensile_stress_in_plane_GPa": -0.1, "mean_bond_lengths_A": {"Ge–Ge": 2.447}, "band_gap_eV": {"HSE06": 0.812, "HSE06 with spin–orbit coupling": 0.716}, "HSE06_valleys_above_conduction_edge_eV": {"L": [-0.0, -0.0, 0.0, 0.0], "Γ": [0.09], "Δ": [0.24, 0.24, 0.24], "X": [0.44, 0.44, 0.44]}, "r2SCAN_splitting_of_top_two_valence_bands_eV": 0.0, "structure_before_relaxing": {"cell_A": [[3.995, 0.0, 0.0], [0.0, 5.65, 0.0], [0.0, 0.0, 3.995]], "symbols": ["Ge", "Ge", "Ge", "Ge"], "positions_A": [[0.0, 0.0, 0.999], [0.0, 1.412, 2.996], [1.998, 2.825, 2.996], [1.998, 4.238, 0.999]]}, "structure_after_relaxing": {"cell_A": [[3.995, 0.0, 0.0], [0.0, 5.65, 0.0], [0.0, 0.0, 3.995]], "symbols": ["Ge", "Ge", "Ge", "Ge"], "positions_A": [[0.0, 0.0, 0.999], [0.0, 1.412, 2.996], [1.998, 2.825, 2.996], [1.998, 4.238, 0.999]]}}, "superlattice_before_relaxing": {"cell_A": [[7.99, 0.0, 0.0], [0.0, 11.3, 0.0], [0.0, 0.0, 32.299]], "symbols": ["Zn", "Se", "Zn", "Se", "Cd", "S", "Zn", "Se", "Zn", "S", "Zn", "S", "Cd", "Se", "Zn", "S", "Zn", "Se", "Cd", "Se", "Zn", "Se", "Zn", "Se", "Zn", "Se", "Hg", "Se", "Hg", "Se", "Zn", "S", "Zn", "Se", "Zn", "Se", "Cd", "S", "Zn", "Se", "Zn", "S", "Zn", "S", "Cd", "Se", "Zn", "S", "Zn", "Se", "Cd", "Se", "Zn", "Se", "Zn", "Se", "Zn", "Se", "Hg", "Se", "Hg", "Se", "Zn", "S", "Ge", "Ge", "Ge", "Ge", "Ge", "Ge", "Ge", "Ge", "Ge", "Ge", "Ge", "Ge", "Ge", "Ge", "Ge", "Ge", "Ge", "Ge", "Ge", "Ge", "Ge", "Ge", "Ge", "Ge", "Ge", "Ge", "Ge", "Ge", "Ge", "Ge", "Ge", "Ge", "Ge", "Ge", "Ge", "Ge", "Ge", "Ge", "Ge", "Ge", "Ge", "Ge", "Ge", "Ge", "Ge", "Ge", "Ge", "Ge", "Ge", "Ge", "Ge", "Ge", "Ge", "Ge", "Ge", "Ge", "Ge", "Ge", "Ge", "Ge", "Ge", "Ge", "Ge", "Ge"], "positions_A": [[0.102, 11.298, 0.929], [0.099, 1.303, 2.957], [2.022, 2.763, 2.986], [1.994, 4.22, 1.002], [0.038, 11.275, 5.209], [0.015, 1.444, 7.274], [1.947, 2.745, 7.193], [1.945, 3.967, 5.093], [0.056, 5.754, 1.035], [0.154, 7.117, 2.933], [1.964, 8.594, 2.992], [1.976, 9.901, 0.993], [0.058, 5.767, 5.059], [0.021, 7.226, 7.227], [2.009, 8.633, 7.165], [2.077, 9.756, 5.09], [3.886, 11.244, 0.99], [3.888, 1.206, 3.071], [5.954, 2.788, 2.993], [6.02, 4.356, 0.909], [3.942, 11.175, 5.148], [3.966, 1.351, 7.147], [6.033, 2.72, 7.224], [6.041, 4.105, 5.23], [3.967, 5.657, 0.987], [3.874, 7.081, 2.952], [6.046, 8.557, 3.062], [6.006, 10.041, 0.894], [3.936, 5.671, 5.171], [3.973, 7.213, 7.281], [5.979, 8.571, 7.127], [5.896, 9.9, 5.228], [0.102, 11.298, 9.089], [0.099, 1.303, 11.116], [2.022, 2.763, 11.145], [1.994, 4.22, 9.161], [0.038, 11.275, 13.369], [0.015, 1.444, 15.434], [1.947, 2.745, 15.352], [1.945, 3.967, 13.252], [0.056, 5.754, 9.194], [0.154, 7.117, 11.093], [1.964, 8.594, 11.151], [1.976, 9.901, 9.153], [0.058, 5.767, 13.218], [0.021, 7.226, 15.386], [2.009, 8.633, 15.324], [2.077, 9.756, 13.249], [3.886, 11.244, 9.149], [3.888, 1.206, 11.23], [5.954, 2.788, 11.152], [6.02, 4.356, 9.068], [3.942, 11.175, 13.307], [3.966, 1.351, 15.306], [6.033, 2.72, 15.383], [6.041, 4.105, 13.389], [3.967, 5.657, 9.147], [3.874, 7.081, 11.111], [6.046, 8.557, 11.221], [6.006, 10.041, 9.054], [3.936, 5.671, 13.331], [3.973, 7.213, 15.44], [5.979, 8.571, 15.286], [5.896, 9.9, 13.388], [7.99, 0.0, 17.317], [7.99, 1.412, 19.315], [1.998, 2.825, 19.315], [1.998, 4.238, 17.317], [7.99, 0.0, 21.313], [7.99, 1.412, 23.31], [1.998, 2.825, 23.31], [1.998, 4.238, 21.313], [7.99, 0.0, 25.308], [7.99, 1.412, 27.305], [1.998, 2.825, 27.305], [1.998, 4.238, 25.308], [7.99, 0.0, 29.303], [7.99, 1.412, 31.301], [1.998, 2.825, 31.301], [1.998, 4.238, 29.303], [7.99, 5.65, 17.317], [7.99, 7.062, 19.315], [1.998, 8.475, 19.315], [1.998, 9.888, 17.317], [7.99, 5.65, 21.313], [7.99, 7.062, 23.31], [1.998, 8.475, 23.31], [1.998, 9.888, 21.313], [7.99, 5.65, 25.308], [7.99, 7.062, 27.305], [1.998, 8.475, 27.305], [1.998, 9.888, 25.308], [7.99, 5.65, 29.303], [7.99, 7.062, 31.301], [1.998, 8.475, 31.301], [1.998, 9.888, 29.303], [3.995, 0.0, 17.317], [3.995, 1.412, 19.315], [5.993, 2.825, 19.315], [5.993, 4.238, 17.317], [3.995, 0.0, 21.313], [3.995, 1.412, 23.31], [5.993, 2.825, 23.31], [5.993, 4.238, 21.313], [3.995, 0.0, 25.308], [3.995, 1.412, 27.305], [5.993, 2.825, 27.305], [5.993, 4.238, 25.308], [3.995, 0.0, 29.303], [3.995, 1.412, 31.301], [5.993, 2.825, 31.301], [5.993, 4.238, 29.303], [3.995, 5.65, 17.317], [3.995, 7.062, 19.315], [5.993, 8.475, 19.315], [5.993, 9.888, 17.317], [3.995, 5.65, 21.313], [3.995, 7.062, 23.31], [5.993, 8.475, 23.31], [5.993, 9.888, 21.313], [3.995, 5.65, 25.308], [3.995, 7.062, 27.305], [5.993, 8.475, 27.305], [5.993, 9.888, 25.308], [3.995, 5.65, 29.303], [3.995, 7.062, 31.301], [5.993, 8.475, 31.301], [5.993, 9.888, 29.303]]}, "superlattice_after_relaxing": {"cell_A": [[7.99, 0.0, 0.0], [0.0, 11.3, 0.0], [0.0, 0.0, 32.299]], "symbols": ["Zn", "Se", "Zn", "Se", "Cd", "S", "Zn", "Se", "Zn", "S", "Zn", "S", "Cd", "Se", "Zn", "S", "Zn", "Se", "Cd", "Se", "Zn", "Se", "Zn", "Se", "Zn", "Se", "Hg", "Se", "Hg", "Se", "Zn", "S", "Zn", "Se", "Zn", "Se", "Cd", "S", "Zn", "Se", "Zn", "S", "Zn", "S", "Cd", "Se", "Zn", "S", "Zn", "Se", "Cd", "Se", "Zn", "Se", "Zn", "Se", "Zn", "Se", "Hg", "Se", "Hg", "Se", "Zn", "S", "Ge", "Ge", "Ge", "Ge", "Ge", "Ge", "Ge", "Ge", "Ge", "Ge", "Ge", "Ge", "Ge", "Ge", "Ge", "Ge", "Ge", "Ge", "Ge", "Ge", "Ge", "Ge", "Ge", "Ge", "Ge", "Ge", "Ge", "Ge", "Ge", "Ge", "Ge", "Ge", "Ge", "Ge", "Ge", "Ge", "Ge", "Ge", "Ge", "Ge", "Ge", "Ge", "Ge", "Ge", "Ge", "Ge", "Ge", "Ge", "Ge", "Ge", "Ge", "Ge", "Ge", "Ge", "Ge", "Ge", "Ge", "Ge", "Ge", "Ge", "Ge", "Ge", "Ge", "Ge"], "positions_A": [[0.145, 11.203, 0.836], [0.102, 1.075, 2.964], [2.028, 2.524, 2.996], [2.012, 4.113, 1.072], [0.048, 11.092, 5.238], [0.028, 1.266, 7.289], [1.963, 2.561, 7.177], [1.954, 3.776, 5.076], [0.084, 5.716, 1.003], [0.154, 6.96, 2.99], [1.976, 8.405, 3.034], [2.002, 9.735, 1.006], [0.061, 5.569, 5.084], [0.027, 7.033, 7.24], [2.012, 8.434, 7.167], [2.087, 9.579, 5.113], [3.866, 11.216, 0.899], [3.896, 0.982, 3.102], [5.958, 2.559, 2.978], [6.025, 4.263, 0.973], [3.956, 10.983, 5.182], [3.983, 1.173, 7.159], [6.049, 2.543, 7.21], [6.046, 3.904, 5.201], [3.966, 5.636, 0.891], [3.881, 6.904, 2.971], [6.038, 8.39, 3.06], [6.004, 9.914, 0.883], [3.945, 5.481, 5.182], [3.978, 7.02, 7.287], [5.984, 8.371, 7.124], [5.909, 9.712, 5.238], [0.107, 11.109, 9.094], [0.098, 1.105, 11.128], [2.019, 2.565, 11.109], [2.0, 4.033, 9.143], [0.035, 11.089, 13.395], [-0.016, 1.334, 15.447], [1.937, 2.712, 15.422], [1.935, 3.761, 13.212], [0.063, 5.56, 9.2], [0.153, 6.935, 11.082], [1.967, 8.404, 11.104], [1.986, 9.721, 9.132], [0.063, 5.57, 13.192], [-0.015, 7.097, 15.346], [1.984, 8.569, 15.311], [2.064, 9.564, 13.177], [3.9, 11.06, 9.149], [3.89, 1.019, 11.228], [5.958, 2.596, 11.119], [6.026, 4.172, 9.048], [3.928, 10.97, 13.293], [3.97, 1.251, 15.256], [6.016, 2.706, 15.441], [6.042, 3.929, 13.342], [3.972, 5.467, 9.152], [3.874, 6.889, 11.115], [6.041, 8.379, 11.208], [6.015, 9.851, 9.04], [3.922, 5.462, 13.33], [3.971, 7.09, 15.409], [5.965, 8.554, 15.383], [5.89, 9.718, 13.372], [7.974, 0.096, 17.442], [7.974, 1.64, 19.336], [1.98, 3.048, 19.324], [1.978, 4.304, 17.224], [7.979, 0.182, 21.303], [7.986, 1.598, 23.299], [1.993, 3.011, 23.321], [1.989, 4.432, 21.333], [7.994, 0.191, 25.294], [7.994, 1.601, 27.283], [2.006, 3.006, 27.32], [1.999, 4.423, 25.32], [7.995, 0.205, 29.278], [8.023, 1.485, 31.348], [2.007, 2.899, 31.194], [2.01, 4.452, 29.303], [7.969, 5.703, 17.406], [7.973, 7.248, 19.314], [1.976, 8.666, 19.296], [1.973, 9.996, 17.24], [7.98, 5.838, 21.319], [7.987, 7.261, 23.309], [1.992, 8.674, 23.324], [1.985, 10.067, 21.309], [7.995, 5.84, 25.302], [7.994, 7.244, 27.304], [2.006, 8.655, 27.338], [1.998, 10.076, 25.333], [7.998, 5.848, 29.309], [8.017, 7.139, 31.379], [2.008, 8.555, 31.237], [2.011, 10.108, 29.327], [3.978, 0.063, 17.432], [3.979, 1.638, 19.312], [5.978, 3.049, 19.341], [5.971, 4.295, 17.243], [3.981, 0.185, 21.293], [3.987, 1.595, 23.3], [5.986, 3.009, 23.328], [5.978, 4.433, 21.345], [3.995, 0.188, 25.302], [4.008, 1.6, 27.298], [6.001, 3.016, 27.315], [5.994, 4.43, 25.319], [4.015, 0.209, 29.306], [3.985, 1.49, 31.389], [6.008, 2.87, 31.222], [6.002, 4.426, 29.319], [3.976, 5.695, 17.438], [3.979, 7.259, 19.324], [5.982, 8.667, 19.323], [5.984, 9.994, 17.281], [3.982, 5.846, 21.323], [3.988, 7.262, 23.311], [5.987, 8.67, 23.322], [5.98, 10.07, 21.321], [3.994, 5.838, 25.296], [4.006, 7.246, 27.288], [6.0, 8.661, 27.3], [5.996, 10.082, 25.312], [4.008, 5.852, 29.287], [3.994, 7.146, 31.348], [6.008, 8.512, 31.174], [6.004, 10.081, 29.291]]}, "run_times": ["r²SCAN+rVV10 relaxation of a strained layer in VASP, 2 runs (4 to 32 atoms): 65 to 3,467 s each on 16 vCPUs (AMD EPYC, Intel Xeon).", "r²SCAN and HSE06 levels of a strained layer in VASP, 2 runs (4 to 32 atoms): 246 to 2,754 s each on 16 vCPUs (AMD EPYC, Intel Xeon).", "r²SCAN levels of a strained layer, without and with spin–orbit coupling, in VASP, 2 runs (4 to 32 atoms): 62 to 1,112 s each on 16 vCPUs (AMD EPYC, Intel Xeon).", "r²SCAN relaxation of the superlattice in VASP (128 atoms): 3,891 s on 60 vCPUs (AMD EPYC)."]}